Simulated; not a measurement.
{"layers_of": "MeCp", "formula": "C6H7", "series": "Only the coverage changes.", "abbreviations": {"MeCp": "methylcyclopentadienyl, C6H7"}, "face": "Rh(211)", "about": "Part of a network of reactions for the thermal atomic layer deposition of Rh on itself. The slab was cut from the crystal at rev-vdW-DF2's lattice (a = 3.811 Å), and is 8.4 Å thick, with its lowest 50% of atoms held. It has (111) terraces three atoms wide, between (100) steps. In rev-vdW-DF2's tests of this slab with Cl, CO and an adatom, a finer k-mesh than the energies' moved an energy of adsorption by up to 0.02 eV (1.3%), a wider cell (where the site was the same) by 0.006 eV (0.4%), and more held layers by 0.03 eV (1.7%), where the percentages are of those energies' mean size. The clean slab has no moment in rev-vdW-DF2, but r²SCAN+rVV10 has a magnetic state that is 2 meV an atom lower, which isn't used.", "method": "Plane-wave PAW DFT in our DFT code. rev-vdW-DF2 made the structures and vibrations, from starts that learned potentials proposed, and r²SCAN+rVV10, optB88-vdW and RPBE are single points on those structures. optB88-vdW is close kin to rev-vdW-DF2, so their agreement shows little. RPBE has no dispersion, so it binds large fragments too weakly, to the slab and to each other. A star marks what is adsorbed. Energies are electronic, with no zero-point energy unless they say so. PET-MAD ran with D3 dispersion. The slab is Rh72, with its lowest 36 atoms held, in a cell of 1.07 nm² by 27.5 Å, with a dipole correction. Its k-mesh is 2×2 shifted for structures and 3×3 for energies, which are extrapolated from a Gaussian smearing of 0.2 eV. Each energy had a search for lower electronic states. rev-vdW-DF2's also tested for a magnet, and the other methods have spin only where it found one. Each layer is the lowest that was found with every copy whole and touching the slab, and with no atom of the slab over about 1.8 Å from its site. It has to repeat with the cell, so an order that doesn't fit is missed. Copies may not come within bonding distance, of about 1.25 single bonds, except by metal, Si or B atoms, or as bare P. Nothing here tests a layer against breaking up, or against a compound of the film. The cell holds only a few copies, and some counts can't pack evenly in it. So where the binding jumps, and by how much, depends on the cell as well as on the ligand. ", "known_errors": ["Against 9 binding energies of H, O and small molecules on Ru, Rh and Ir, derived from measurements, the mean absolute error was 0.33 eV (29% of the mean size) in rev-vdW-DF2, 0.49 (43%) in r²SCAN+rVV10, 0.33 (29%) in optB88-vdW and 0.29 (25%) in RPBE. In rev-vdW-DF2, all of them were too strong. RPBE's error is mostly that of NH₃ and two alkanes, which it binds too weakly or not at all. In rev-vdW-DF2, 7 differences between them of over 0.2 eV (0.61 on average) were 25% off, and 100% had the right sign. So rev-vdW-DF2 missed our pass mark (0.2 eV and 25%, with differences under 50% off and 85% right in sign). Trends between faces are barely tested. No measured case had a halogen, a precursor or a large ligand, or was on Mo or a compound.", "Against the 7 densest layers seen in vacuum on Ru and Rh, the mean absolute error was 0.10 of a layer (17% of the mean size) in rev-vdW-DF2, 0.14 (23%) in r²SCAN+rVV10, 0.10 (17%) in optB88-vdW and 0.08 (14%) in RPBE. Ours end where one more molecule binds by under 30 kT, partly at assumed temperatures, and Cl's and Br's were 56% and 31% too dense in rev-vdW-DF2, though slow sticking may limit the measured ones. Against 2 measured falls of binding with coverage on Ru, the mean absolute error was 0.18 eV (41% of the mean size) in rev-vdW-DF2, 0.15 (34%) in r²SCAN+rVV10, 0.18 (40%) in optB88-vdW and 0.07 (16%) in RPBE. So rev-vdW-DF2 met our pass mark (20% in the layers, and 0.2 eV and 50% in the falls). No measured case was of a large ligand, or on Mo or a compound.", "For 42 random fragments and faces, a search twice as long from another seed differed by 0.010 eV a copy on average over 216 counts (4% of their mean change with coverage), and 0.24 at worst, where no atom of the slab had moved by over 0.8 Å. Where one had, it was 0.037 eV a copy on average over 69 counts (11% of their mean change with coverage), and 0.23 at worst.", "In 54 random cases with no spin in the narrower cells, VASP's r²SCAN+rVV10 gave the changes in a copy's mean energy with coverage within 0.011 eV of this program's on average (2.4% of their mean size), and 0.05 eV at worst."], "search": "At each count the learned potential PET-MAD began 64 to 96 relaxations, of ordered and random arrangements and of changes to the lowest. Another learned potential also ranked the lowest, with short anneals. DFT relaxed up to 5 of each count, and a lower one may exist.", "reaction": "6 CH4(g) → (MeCp)* + 8.5 H2(g)", "how_to_read": "A further copy's energy is the mean for those added since the row before. Structures have z from the clean slab's highest atom, and leave out H. Distances between copies leave out H.", "clean_face_in_rev-vdW-DF2": {"sides_Å": [[10.44, 0.0], [-2.09, 10.23]], "repeats_of_its_smallest_cell": 6, "work_function_eV": 5.15, "highest_atoms_Å": "Rh 5.91 0.85 -2.24; Rh 5.91 9.37 -2.24; Rh 3.82 2.55 -2.24; Rh 8.00 7.67 -2.24; Rh -0.35 5.96 -2.24; Rh 1.74 4.26 -2.24; Rh 0.00 8.52 -1.37; Rh 2.08 6.82 -1.37; Rh 0.00 0.00 -1.37; Rh 4.17 5.11 -1.37; Rh 6.26 3.41 -1.37; Rh 8.35 1.70 -1.37; Rh 2.43 9.36 -0.72; Rh 4.51 7.66 -0.72; Rh 2.43 0.84 -0.72; Rh 6.60 5.95 -0.72; Rh 8.69 4.25 -0.72; Rh 0.34 2.55 -0.72; Rh 4.83 1.66 0.00; Rh 6.92 -0.05 0.00; Rh 2.75 3.36 0.00; Rh 6.92 8.48 0.00; Rh -1.43 6.77 0.00; Rh 0.66 5.07 0.00"}, "layers": [{"copies": 1, "per_nm²": 0.9, "each_further_copy_eV": {"rev-vdW-DF2": 3.87, "r²SCAN+rVV10": 4.39, "optB88-vdW": 3.93, "RPBE": 5.96, "range": "2.09 eV, 46% of their mean size (0.52 eV without RPBE)", "signs": "agree"}, "in_rev-vdW-DF2": {"copies_by_their_bonds": {"C to 1 Rh (×5)": 1}, "bonds_to_the_slab_Å": {"C–Rh": "2.16 to 2.21"}, "mean_bader_charge_e": -0.12, "work_function_eV": 4.4, "largest_move_of_a_slab_atom_Å": 0.14, "structure_Å": "C 1.59 5.92 2.85; C 0.30 5.58 2.16; C -0.85 6.49 2.14; C -2.03 5.74 1.86; C -1.65 4.33 1.58; C -0.20 4.26 1.86"}}, {"copies": 2, "per_nm²": 1.9, "each_further_copy_eV": {"rev-vdW-DF2": 4.01, "r²SCAN+rVV10": 4.53, "optB88-vdW": 4.04, "RPBE": 6.2, "range": "2.19 eV, 47% of their mean size (0.52 eV without RPBE)", "signs": "agree"}, "mean_of_all_copies_eV": {"rev-vdW-DF2": 3.94, "r²SCAN+rVV10": 4.46, "optB88-vdW": 3.99, "RPBE": 6.08}, "in_rev-vdW-DF2": {"copies_by_their_bonds": {"C to 1 Rh (×5)": 2}, "bonds_to_the_slab_Å": {"C–Rh": "2.15 to 2.21"}, "to_the_nearest_other_copy_Å": "4.07", "mean_bader_charge_e": -0.2, "work_function_eV": 3.94, "largest_move_of_a_slab_atom_Å": 0.14, "structure_Å": "C 1.59 5.72 2.91; C 0.31 5.49 2.17; C -0.80 6.46 2.15; C -2.02 5.77 1.87; C -1.70 4.35 1.57; C -0.26 4.21 1.85; C 7.86 0.60 2.91; C 6.58 0.37 2.17; C 5.48 1.35 2.15; C 4.25 0.66 1.87; C 4.56 -0.76 1.57; C 6.00 -0.91 1.85"}}, {"copies": 3, "per_nm²": 2.8, "each_further_copy_eV": {"rev-vdW-DF2": 4.76, "r²SCAN+rVV10": 5.25, "optB88-vdW": 4.78, "RPBE": 7.5, "range": "2.74 eV, 49% of their mean size (0.49 eV without RPBE)", "signs": "agree"}, "mean_of_all_copies_eV": {"rev-vdW-DF2": 4.21, "r²SCAN+rVV10": 4.73, "optB88-vdW": 4.25, "RPBE": 6.56}, "in_rev-vdW-DF2": {"copies_by_their_bonds": {"C to 1 Rh (×5)": 3}, "bonds_to_the_slab_Å": {"C–Rh": "2.09 to 2.31"}, "to_the_nearest_other_copy_Å": "3.21", "mean_bader_charge_e": -0.24, "work_function_eV": 3.68, "largest_move_of_a_slab_atom_Å": 0.19, "structure_Å": "C 5.94 2.18 2.96; C 5.43 1.03 2.14; C 6.21 -0.20 1.95; C 5.25 -1.27 1.61; C 3.93 -0.72 1.55; C 4.05 0.71 1.89; C 8.03 8.99 2.96; C 7.52 7.85 2.14; C 8.30 6.62 1.95; C 7.34 5.55 1.61; C 6.02 6.10 1.55; C 6.14 7.53 1.89; C 1.77 5.59 2.96; C 1.25 4.44 2.14; C 2.03 3.21 1.95; C 1.08 2.14 1.61; C -0.24 2.69 1.55; C -0.12 4.12 1.89"}}, {"copies": 4, "per_nm²": 3.7, "each_further_copy_eV": {"rev-vdW-DF2": 7.41, "r²SCAN+rVV10": 7.93, "optB88-vdW": 7.62, "RPBE": 10.88, "range": "3.47 eV, 41% of their mean size (0.52 eV without RPBE)", "signs": "agree"}, "mean_of_all_copies_eV": {"rev-vdW-DF2": 5.01, "r²SCAN+rVV10": 5.53, "optB88-vdW": 5.09, "RPBE": 7.64}, "in_rev-vdW-DF2": {"copies_by_their_bonds": {"C to 1 Rh (×5)": 3, "C to 1 Rh (×4); C to 2 Rh; H to 1 Rh": 1}, "bonds_to_the_slab_Å": {"C–Rh": "2.07 to 2.38", "H–Rh": "1.95"}, "to_the_nearest_other_copy_Å": "2.94 to 3.24", "mean_bader_charge_e": -0.31, "work_function_eV": 3.41, "largest_move_of_a_slab_atom_Å": 0.43, "structure_Å": "C -0.70 7.03 3.54; C -0.13 6.83 2.16; C 0.96 5.85 2.04; C 1.97 6.37 1.19; C 1.54 7.68 0.66; C 0.16 7.89 1.21; C 9.25 3.49 2.81; C 8.43 4.04 1.69; C 7.80 5.36 1.76; C 6.43 5.20 1.18; C 6.28 3.80 0.74; C 7.55 3.15 1.01; C 7.80 9.88 3.03; C 6.65 9.41 2.21; C 6.27 8.04 1.99; C 4.83 7.96 1.68; C 4.33 9.33 1.90; C 5.44 10.20 2.14; C 5.15 2.13 3.42; C 4.10 2.03 2.35; C 3.11 3.10 2.18; C 1.89 2.51 1.73; C 2.12 1.08 1.45; C 3.50 0.82 1.88"}}, {"copies": 5, "per_nm²": 4.7, "each_further_copy_eV": {"rev-vdW-DF2": 8.22, "r²SCAN+rVV10": 9.2, "optB88-vdW": 7.7, "RPBE": 9.64, "range": "1.94 eV, 22% of their mean size (1.50 eV without RPBE)", "signs": "agree"}, "mean_of_all_copies_eV": {"rev-vdW-DF2": 5.65, "r²SCAN+rVV10": 6.26, "optB88-vdW": 5.62, "RPBE": 8.04}, "in_rev-vdW-DF2": {"copies_by_their_bonds": {"C to 1 Rh (×2); H to 1 Rh": 2, "C to 1 Rh (×2); C to 2 Rh; H to 1 Rh": 1, "C to 1 Rh (×5)": 1, "C to 1 Rh (×2)": 1}, "bonds_to_the_slab_Å": {"C–Rh": "2.08 to 2.53", "H–Rh": "1.79 to 1.97"}, "to_the_nearest_other_copy_Å": "3.02 to 3.12", "mean_bader_charge_e": -0.22, "work_function_eV": 3.71, "largest_move_of_a_slab_atom_Å": 0.15, "structure_Å": "C 0.25 10.94 3.85; C 0.60 10.21 2.59; C 1.70 9.39 2.46; C 1.61 8.60 1.26; C 0.30 8.90 0.67; C -0.21 10.08 1.39; C 9.92 6.11 3.00; C 9.85 4.99 1.98; C 10.85 3.97 1.90; C 10.26 2.71 1.41; C 8.83 2.98 1.25; C 8.58 4.36 1.56; C 5.43 7.62 4.72; C 5.23 6.97 3.39; C 6.19 6.29 2.64; C 5.62 5.83 1.40; C 4.24 6.34 1.39; C 4.03 6.97 2.65; C 5.18 4.40 5.17; C 4.74 3.86 3.85; C 5.53 3.04 3.02; C 4.70 2.43 2.04; C 3.37 3.02 2.19; C 3.45 3.90 3.32; C 8.95 1.72 4.73; C 8.56 0.72 3.68; C 9.43 -0.17 3.01; C 8.70 -0.92 2.07; C 7.30 -0.48 2.16; C 7.27 0.50 3.19"}}, {"copies": 6, "per_nm²": 5.6, "each_further_copy_eV": {"rev-vdW-DF2": 8.11, "r²SCAN+rVV10": 8.88, "optB88-vdW": 7.99, "RPBE": 10.79, "range": "2.80 eV, 31% of their mean size (0.89 eV without RPBE)", "signs": "agree"}, "mean_of_all_copies_eV": {"rev-vdW-DF2": 6.06, "r²SCAN+rVV10": 6.7, "optB88-vdW": 6.01, "RPBE": 8.5}, "in_rev-vdW-DF2": {"copies_by_their_bonds": {"C to 1 Rh (×2); H to 1 Rh": 3, "C to 1 Rh (×2); C to 3 Rh; H to 1 Rh": 1, "C to 1 Rh (×2); C to 2 Rh; H to 1 Rh": 1, "C to 1 Rh (×2)": 1}, "bonds_to_the_slab_Å": {"C–Rh": "2.14 to 2.51", "H–Rh": "1.86 to 1.97"}, "to_the_nearest_other_copy_Å": "2.90 to 3.01", "mean_bader_charge_e": -0.2, "work_function_eV": 3.7, "largest_move_of_a_slab_atom_Å": 0.17, "structure_Å": "C 0.40 10.78 4.08; C 0.71 10.15 2.76; C 1.82 9.37 2.52; C 1.70 8.68 1.27; C 0.39 9.06 0.72; C -0.14 10.09 1.59; C 8.83 3.92 4.14; C 9.02 3.31 2.78; C 10.07 2.49 2.44; C 9.85 1.90 1.14; C 8.54 2.39 0.69; C 8.09 3.34 1.68; C 5.63 7.18 4.74; C 5.34 6.66 3.37; C 6.14 5.82 2.60; C 5.52 5.56 1.33; C 4.26 6.33 1.34; C 4.18 6.95 2.61; C 4.28 4.26 5.33; C 4.10 3.71 3.95; C 5.04 2.92 3.25; C 4.43 2.33 2.13; C 3.05 2.85 2.08; C 2.91 3.71 3.22; C 0.25 7.71 5.30; C 0.01 7.12 3.95; C 0.93 6.30 3.26; C 0.29 5.70 2.16; C -1.07 6.24 2.12; C -1.19 7.12 3.23; C 8.78 0.85 5.29; C 8.44 0.30 3.94; C 9.32 -0.49 3.16; C 8.60 -1.09 2.10; C 7.23 -0.58 2.19; C 7.18 0.27 3.33"}}], "denser_layers": "The search stopped once further copies bound over 3.5 eV more weakly than a lone one on PET-MAD. Beyond 3 in the cell further copies bind over 3.5 eV more weakly than a lone one in rev-vdW-DF2, so those rows are forced packings. A real layer may saturate well before that.", "whether_the_methods_agree_on_further_copies": {"margin_eV": 0.05, "on_each_member's_sign": {"agree": 6, "disagree": 0}, "on_each_pair's_order": {"agree": 12, "disagree": 3}}, "run_times": ["a search for a fragment's layers with the learned potential PET-MAD (150 atoms): 4,113 s on 16 vCPUs (AMD EPYC).", "anneals by molecular dynamics, and relaxations with a learned potential, and not DFT, 6 runs (85 to 150 atoms): 67 to 98 s each on one shared H100.", "relaxations with a learned potential, and not DFT, 6 runs (85 to 150 atoms): 1 to 3 s each on one shared H100.", "rev-vdW-DF2 relaxation of a slab in our DFT code, 26 runs (72 to 150 atoms): 34 to 401 s each on 16 vCPUs (AMD EPYC).", "rev-vdW-DF2 single point on a slab in our DFT code, with a search for lower electronic states, 8 runs (72 to 150 atoms): 21 to 592 s each on 16 vCPUs (AMD EPYC).", "r²SCAN+rVV10 single point on a slab in our DFT code, with a search for lower electronic states, 7 runs (72 to 150 atoms): 139 to 330 s each on 16 vCPUs (AMD EPYC).", "optB88-vdW single point on a slab in our DFT code, with a search for lower electronic states, 7 runs (72 to 150 atoms): 38 to 108 s each on 16 vCPUs (AMD EPYC).", "RPBE single point on a slab in our DFT code, with a search for lower electronic states, 7 runs (72 to 150 atoms): 29 to 98 s each on 16 vCPUs (AMD EPYC)."]}